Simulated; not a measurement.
{"formula": "Zn2Ge2AsP3", "space_group": "C2", "property": "point defect", "of": {"defect": "Ge on Zn's site"}, "method": {"name": "r²SCAN supercell at one k-point, searched from several starting structures in PBEsol, corrected for its size, and set against HSE06's band edges", "program": "VASP 6.6.1, with our DFT code for the band edges and the permittivity, and pydefect 0.10.1 for the correction", "known_error": "This sort of defect wasn't checked systematically, but donors' levels deeper than 0.1 eV were 0.4 eV from measured ones on average, and anion vacancies' 0.6 eV; formation energies were 0.5 eV off for Schottky and Frenkel pairs, nearly all in halides, and a like calculation of neutral oxygen vacancies was 0.8 eV off."}, "notes": ["Charges from +2 to −2 were calculated, in a supercell of 48 atoms whose images lie 10.2 Å apart. There, at one mean-value k-point, away from Γ, VASP relaxed 19 defect structures with PBEsol, and then, with r²SCAN, the best at each charge that the defect held. A relaxation stops, often at its first step in the second functional, once it is predicted to gain under 4 meV more in the first or 8 meV in the second, and that gain is counted. One that runs out of steps may have up to 50 meV left. The size correction (after Kumagai and Oba) uses a static permittivity of 12.6 to 13.0 by axis.", "The remaining notes are on the crystal's structure and ground state.", "The gap in r²SCAN is typically 20 to 30% too narrow, by our tests."], "caution": "Some of these results are doubtful; see the notes after them.", "values": {"host_band_gap_eV": 1.8, "stable_charges": [2, 1, 0, -2], "transition_levels": [{"charges": "+2/+1", "above_valence_band_eV": 1.01, "below_conduction_band_eV": 0.79}, {"charges": "+1/0", "above_valence_band_eV": 1.21, "below_conduction_band_eV": 0.58}, {"charges": "0/-2", "above_valence_band_eV": 1.77, "below_conduction_band_eV": 0.03}], "formation_energy_with_fermi_level_at_valence_band_top_eV": {"+2": -0.24, "+1": 0.77, "0": 1.98, "-1": 4.05, "-2": 5.52}, "formation_energy_with_fermi_level_in_mid_gap_eV": 1.56, "growth_for_these_energies": {"favours_the_defect": "most", "chemical_potentials_from_elements_at_0_K_eV": {"Ge": 0.0, "Zn": -0.67}, "in_equilibrium_with": ["solid ZnGeAs₂ from the Materials Project", "solid GeAs from the Materials Project"]}, "opposite_growth": {"chemical_potentials_from_elements_at_0_K_eV": {"Ge": -0.17, "Zn": -0.2}, "in_equilibrium_with": ["solid ZnGeP₂ from the Materials Project", "solid ZnP₂ from the Materials Project", "solid Zn₃P₂ from the Materials Project"], "adds_to_formation_energy_eV": 0.64}, "unpaired_electrons": {"+2": 0, "+1": 1, "0": 0, "-2": 0}, "capture_of_a_carrier": {"charge_before": 1, "captures": "hole", "zero_phonon_line_eV": 1.01, "relaxation_energy_eV": 0.27, "mean_phonon_energy_meV": 31, "huang_rhys_factor": 8.6, "classical_barrier_to_nonradiative_capture_eV": 0.51, "emission_peak_if_radiative_eV": 0.74, "emission_width_at_300_K_eV": 0.29}}, "structure": {"cell": {"a": 12.142, "b": 5.493, "c": 5.511, "beta": 116.76}, "sites": [["Zn", "4c", 0.1291, 0, 0.8699], ["Ge", "4c", 0.1263, 0.5134, 0.381], ["As", "2a", 0, 0.2564, 0], ["P", "2b", 0, 0.7553, 0.5], ["P", "4c", 0.2501, 0.2594, 0.7441]], "relaxed_in": "r²SCAN", "starting_structure": "a calculated one from the Open Quantum Materials Database"}, "ground_state": {"method": "r²SCAN", "program": "our DFT code", "energy_above_hull_meV_per_atom": 4, "magnetic_order": "none"}, "notes_on_the_results": {"notes": ["Aligned by the mean electrostatic potential, HSE06's valence-band top lies 0.26 eV below r²SCAN's, and its conduction-band bottom 0.18 eV above r²SCAN's, whose gap is 1.36 eV with the supercell's settings. Unless it is said below, a deep level stays put while those edges move, so its depth changes by that edge's shift.", "The level (0/−2) takes more than one electron at once (negative U), and there the charge −1 lies 0.30 eV higher.", "At a charge of +2, it has 3 P at 2.37 Å and 1 As at 2.44 Å, where Zn had 3 P at 2.36 Å and 1 As at 2.44 Å. At a charge of +1, with one unpaired electron and 60% of the atoms' spin on one Ge and two P, it has 3 P at 2.43 to 2.47 Å and 1 As at 2.51 Å, where Zn had 3 P at 2.36 Å and 1 As at 2.44 Å. At a charge of 0, it has 3 P at 2.46 to 2.54 Å and 1 As at 2.57 Å, where Zn had 3 P at 2.36 Å and 1 As at 2.44 Å, and lies 0.3 Å off the site. At a charge of −2, it has 2 P at 2.52 to 2.75 Å, 1 As at 2.56 Å and 1 Ge at 2.60 Å, where Zn had 3 P at 2.36 Å and 1 As at 2.44 Å (of which 1 P is now 3.38 Å away), and lies 0.6 Å off the site, and one P atom has moved 1.7 Å away from the defect's site, and two P have formed a bond of 2.21 Å.", "These energies put the crystal 4 meV per atom above its competing phases of other formulas, which is within the functional's error, so it is taken as level with them, which narrows the chemical potentials' range or fixes them.", "At a charge of +1 the defect can capture a hole from the valence-band top, which frees 1.01 eV. The atoms then move, by 2.5 amu^½ Å in mass-weighted distance, and give 0.27 eV to phonons, so the emission peaks at 0.74 eV. By the forces that set off that motion, the phonons' mean energy is 31 meV, and so the Huang–Rhys factor is 8.6. That makes the band 0.21 eV wide at half its height in the cold, and 0.29 eV at 300 K. The two states' parabolas cross 0.51 eV up, which is the classical barrier to capture without light. Any error in HSE06's gap passes into these energies. Stiff modes rule the phonons' mean energy, so the Huang–Rhys factor is a lower bound. In our tests in GaN, this method's emission peaks were 0.15 to 0.9 eV too low.", "That near the conduction-band bottom, and at so high a charge, (0/−2) may not lie in the gap at all, given the error of the correction for the cell's size.", "With the Fermi level less than 0.12 eV above the valence-band top its energy is below zero, so it would form until it had pushed the Fermi level back.", "The level (0/−2) lies inside r²SCAN's own conduction band, and would leave the gap if it moved with that edge to HSE06's. The charge +1 is stable by only 0.10 eV, which is within this method's error, so it may not be stable at all. Only the nearest neighbours are listed, so longer bonds may be left out."]}, "run_times": {"this_property": ["Our DFT code, r²SCAN single point (8 atoms, 60 k-points): 5 s on 4 vCPUs (AMD EPYC 9R45).", "Our DFT code, HSE06 single point with band energies (8 atoms, 5×5×5 k-mesh, bands at 4 k-points): 97 s on 16 vCPUs (AMD EPYC).", "Our DFT code, r²SCAN single point with band energies (8 atoms, 128 k-points, bands at 4 k-points): 7 s on 4 vCPUs (AMD EPYC 9R45).", "Our DFT code, r²SCAN DFPT Γ-point phonons, permittivity and Born charges with their ground state (8 atoms, 96 k-points, 384-point k-mesh for the density and further k-points of its own for the field's response): 97 s on 16 vCPUs (AMD EPYC).", "pydefect, finite-size charge corrections, 20 runs: 2 to 3 s each on 4 vCPUs (AMD EPYC), summing to 42 s.", "Its runs, timed or not, include those on the perfect crystal, and any on an element, but not those behind its hull of competing phases."]}}